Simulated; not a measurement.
{"film": "amorphous In–Zn oxide (In:Zn = 1:1)", "defect": "a doubly ionised oxygen vacancy", "series": "Oxygen vacancies in whole cells of amorphous In–Ga–Zn oxides, from film to film", "method": "Plane-wave PAW DFT in our DFT code, at the one k-point (¼, ¼, ¼) and at the film's own fixed lattice. r²SCAN found the structures, with the middle of a smooth cutoff at 330 eV in the searches and then at 540 eV. HSE06, DD-PBE0 and HISS are single points at those structures, at 510 eV. DD-PBE0 has 1/ε∞ = 0.248 of exact exchange, by the film's calculated ε∞, and HISS is a double range-separated hybrid. An even number of electrons was relaxed without spin, and then tested for a lower magnetic state in r²SCAN, but not in the hybrids. \"HSE06, relaxed\" has each structure converged again in HSE06. The search alone was at the k-point (½, ½, ½). A site is named by the metals about its O in the perfect film. A vacancy's site is the O's place that is left over when all O are matched to those by the least movement. The vacancy was relaxed at every O, and again with each near O halfway into it. Further starts came from a learned potential, which relaxed nine hard shakes at every O, and annealed the 16 lowest sites for 16 ps at up to 900 K. The neutral vacancy was relaxed at every O and about the lowest ionised forms, with metals drawn together, but had no anneal of its own, which may raise the level. A neutral form counts only if it keeps its electrons, though one that gives them to the conduction band may lie lower. A minimum or a hop wasn't kept if its atoms that move over 0.5 Å (16 or more, for a neutral form) form a chain across the cell, and so join their own images. A glass can relax for good when it's disturbed. So at low or limiting minima the defect was undone and the film relaxed, and any gain of over 0.05 eV was added back there, and at each minimum that is nearer to that film than to the first. That test can miss a gain, so a low site may still owe some of its depth to one. It can also find a gain that a form hadn't taken, which puts that form too high. A vacancy's O was put back in its own place and in other holes, 24 of them for the lowest sites. A minimum's chain across the cell was counted from the first film. But once the search had ended, up to two refused minima of charge +2 were tested further, if they lay over 0.05 eV under the lowest and had no chain as counted from a film that had relaxed for good. Each was kept if it stayed that low after more tests for a gain, and also after allowing for its change against plain vacancies in a cell four times as large. A gain that those tests found was also added back at any kept minimum that is nearer to its film than to every earlier one. The table's energies are r²SCAN single points at 540 eV on the search's structures. An O's lowest minimum may also be one that the search for hops came upon, and the low sites were searched hardest. The cell's lowest were relaxed again at 540 eV. A linear fit of ours, of the hybrids' energies to interatomic distances, then picked any further minima of charge +2 that a hybrid might put under the lowest, and up to three of those were converged too. One was passed over if it lay in another relaxed film, or if its own or a neighbour's undoing showed a gain in r²SCAN, or by that fit one of over half its depth in a hybrid. No value is the fit's. A formation energy has the Fermi level at the same method's conduction edge, with the atoms at rest, counts O from ½O₂ and H from ½H₂, and has Kumagai and Oba's correction for a charge's images, as the mean over the cell's converged structures at that charge. The level is the Fermi level at which the lowest forms that were found at the two charges tie, wherever they lie in the cell. It's counted from that edge, so one in the gap is negative. Lengths, charges and harmonic wavenumbers are r²SCAN's. In, Ga and Zn count as bonded to O within 2.65, 2.35 and 2.5 Å, and to H within 2.45, 2.2 and 2.25. A bond to O is broken or made if it passes that by 0.15 Å on both sides.", "film's_making": "The film is modelled by 7 cubic, periodic and stoichiometric cells of 162 atoms, with no surface and no hydrogen of their own. A learned potential cooled each from a melt, at 10 K/ps from 1,900 to 700 K, at no pressure. 5 more of this film's cells were dropped for beginning to crystallise. r²SCAN relaxed the cells to zero pressure, though a cube keeps a shear stress of about 1 GPa, and aged them: it put a vacancy (neutral, and +2) or a proton at each O, or a hydride beside each metal atom, relaxed, undid that and relaxed again, and kept any form that was over 0.04 eV lower with no O–O or metal–metal bond. A wider search can still find lower ones. A sputtered or ALD film isn't made so, and its structure may differ.", "known_errors": "In six cells of different compositions, r²SCAN's search for the ionised vacancy went on with more starts at every O, about 65% more hops and a longer anneal at 1,000 K, which lowered the lowest site in two, by 0.05 and 0.15 eV (2 and 10% of the long-range barrier). None of those cells was of lowered density. A minimum that is nearer to several relaxed films than to the first takes the greatest of their gains, which may be too much. At the search's own sites every method takes r²SCAN's gain, which the lowest has in about a third of the cells. Some of a site's depth in a hybrid may be a gain of the film's that r²SCAN lacks. The remaining tests were of defects at single sites in such films. Forms in five compositions were relaxed again in cells eight times as large, in r²SCAN at the lower cutoff and with no new search. Some bare vacancies then gave their electrons to the band, and fell by 0.4 to 1.5 eV (30% of r²SCAN's gap or more), so the small cell can hold forms that a film wouldn't. They were all three neutral ones whose filled level lay within 0.3 eV of the conduction edge, three of 13 from there to 0.7, and seven of nine at +1 within 0.6, but none of 13 deeper forms. With electrons kept at the defect, 39 levels moved by 0.05 eV (root mean square; 4% of that gap), and 81 formation energies by 0.06, but 20 others, in which more than five atoms move over 0.5 Å, by 0.18 (15%). At the same structures, 16 r²SCAN levels differed in VASP by 0.04 eV, and 40 formation energies by 0.07 (root mean squares; 3 and 5% of the gap). From each method's conduction edge, 29 levels lay on average 0.57 eV higher in r²SCAN than in the RPA with G₀W₀'s edge, and 0.40 higher in HSE06 (19 and 14% of G₀W₀'s gap). DD-PBE0's and HISS's differed from the RPA's by 2 and 5% of it (root mean squares), though their gaps are 17% wider.", "lab_check": "We found no measured thermodynamic level or formation energy of this defect in an amorphous film, so those and their trends with composition are unchecked. In crystalline ZnO, each method makes the vacancy deep, with no stable +1 charge, as is observed. Its filled level's depth there was 32% (1.0 eV) less than its absorption peak's energy in HSE06, which misses our bar of 0.8 eV, and 9 to 11% less in DD-PBE0 and HISS. With no bar set, 53 neutral vacancies' filled levels in amorphous InGaZnO₄ were compared with the mean optical depths of states in two sorts of transistor, which were put down to vacancies only by comparison with DFT. On average HSE06's were 17 and 31% too shallow, DD-PBE0's 36 and 13% too deep, and HISS's within 15%. HSE06's gap of amorphous InGaZnO₄ is 21% under measured ones, and DD-PBE0's and HISS's are 8 to 9% over.", "cell": {"name": "cell 3", "atoms": "In36 Zn36 O90", "side_Å": 12.68, "film's_density_g/cm³": 6.32, "defects_per_cm³": "5e+20"}, "table_in_r²SCAN": {"columns": "the O that was taken out and its metals; after a plain relaxation, the O whose place is vacant, the furthest move of an atom in Å and the energy; and the energy of the lowest minimum that was found with the first O's place vacant. Energies are in eV, over the table's lowest.", "rows": ["72 In3Zn 72 1.1 1.36 1.36", "73 In2Zn2 73 0.7 2.38 2.13", "74 In3Zn 74 0.9 1.07 1.07", "75 InZn3 75 1.1 1.31 1.31", "76 In3Zn 76 0.3 0.69 0.52", "77 In2Zn2 77 0.7 1.94 1.67", "78 In3Zn 78 0.8 2.10 2.10", "79 In4 88 1.8 0.42 none", "80 InZn3 80 1.2 1.06 1.06", "81 In3Zn 81 0.9 1.71 1.71", "82 In2Zn 91 2.1 0.21 1.34", "83 In2Zn2 83 0.9 2.00 0.85", "84 In2Zn 151 1.5 1.36 1.44", "85 In4 85 0.6 2.16 2.04", "86 InZn3 86 0.9 0.91 0.25", "87 InZn3 116 2.6 1.09 2.53", "88 In4 88 1.3 0.36 0.00", "89 InZn3 89 0.8 1.31 1.00", "90 InZn3 114 1.6 0.64 0.70", "91 InZn4 91 1.2 0.21 0.18", "92 In2Zn 92 1.1 1.70 1.41", "93 In4 93 1.3 1.15 1.15", "94 In3Zn 94 0.5 1.73 1.73", "95 InZn3 152 1.6 0.24 0.30", "96 In2Zn2 96 1.2 2.30 2.12", "97 In2Zn2 97 0.8 1.71 1.60", "98 In3Zn 115 2.5 0.59 0.44", "99 In3Zn 115 2.8 0.59 1.45", "100 InZn3 76 2.5 0.69 1.30", "101 In2Zn2 101 0.6 2.68 2.19", "102 In3Zn 102 0.9 1.85 1.71", "103 InZn3 103 0.8 1.59 0.59", "104 In2Zn2 104 1.2 1.09 0.88", "105 In3Zn 105 0.8 2.01 2.00", "106 In2Zn2 106 0.4 2.14 1.51", "107 In2Zn2 107 0.6 1.89 1.89", "108 In3 108 0.9 2.02 1.49", "109 In4 109 0.6 1.86 1.86", "110 In4 110 1.2 1.32 1.32", "111 In3Zn 111 0.9 1.52 1.45", "112 InZn3 129 2.6 0.35 0.24", "113 In3Zn 74 3.1 1.07 none", "114 InZn3 114 0.7 0.47 0.42", "115 In3Zn 115 0.8 0.59 0.32", "116 In2Zn2 116 0.7 1.09 0.95", "117 InZn3 117 0.6 2.01 2.01", "118 In2Zn2 118 0.4 1.85 1.61", "119 In3Zn 119 0.5 3.18 2.66", "120 In2Zn2 120 0.6 1.71 1.45", "121 In2Zn2 91 2.7 0.21 none", "122 InZn3 122 1.1 1.06 1.06", "123 InZn3 123 1.1 1.42 1.42", "124 In4 124 1.1 1.41 1.40", "125 In2Zn2 142 1.6 1.15 1.35", "126 In2Zn2 126 0.3 1.22 0.61", "127 In3Zn 127 1.3 1.36 1.36", "128 In2Zn2 128 0.9 2.24 2.23", "129 In2Zn 129 1.4 0.38 0.15", "130 In2Zn2 130 1.6 0.91 0.89", "131 Zn4 137 1.8 1.00 0.52", "132 InZn3 132 1.1 0.83 0.68", "133 In2Zn2 122 1.8 1.41 2.54", "134 Zn4 129 1.5 0.62 0.43", "135 In3Zn 135 0.6 1.76 1.76", "136 In3Zn 136 1.0 2.16 1.49", "137 In3Zn 137 0.7 0.66 0.33", "138 In3Zn 138 0.4 1.71 1.71", "139 In3Zn 139 0.6 1.64 1.63", "140 In3Zn 140 0.8 1.24 0.80", "141 In2Zn2 141 1.4 1.35 1.35", "142 InZn3 142 1.4 0.96 0.81", "143 InZn3 143 0.7 1.99 1.99", "144 In3Zn 114 3.2 0.64 none", "145 In3Zn 145 0.6 1.19 1.19", "146 In3Zn 146 0.6 2.23 2.23", "147 Zn4 114 2.3 0.47 1.59", "148 In4Zn 148 1.2 1.82 1.60", "149 In2Zn2 149 0.8 1.77 1.77", "150 In2Zn 74 2.8 1.07 none", "151 In4 88 2.4 0.36 1.19", "152 In3Zn2 152 1.4 0.67 0.24", "153 In3Zn 153 1.3 1.56 1.56", "154 In3Zn 154 1.2 1.60 1.39", "155 In2Zn2 155 0.5 1.28 1.09", "156 InZn2 152 1.6 0.67 0.83", "157 In2Zn2 157 1.1 0.94 0.45", "158 In3Zn 158 0.7 2.98 2.88", "159 In2Zn 159 0.3 2.58 2.16", "160 In2Zn2 160 0.9 1.39 0.95", "161 InZn3 161 1.0 1.50 1.15"], "after_a_plain_relaxation": {"mean_eV": 1.34, "standard_deviation_eV": 0.66, "mean_by_metals_eV": {"Zn4": "0.70 at 3 sites", "InZn3": "1.08 at 18 sites", "In4": "1.13 at 8 sites", "In2Zn": "1.22 at 6 sites", "In3Zn": "1.51 at 27 sites", "In2Zn2": "1.59 at 23 sites"}}}, "cell's_gap_eV": {"r²SCAN": 0.83, "HSE06": 1.87, "DD-PBE0": 2.53, "HISS": 2.76, "HSE06, relaxed": 1.94}, "lowest_at_charge_+2": [{"site": "O 88 (In4)", "its_metals_in_the_perfect_film_(and_how_many_O_each_has)": "In at 2.11 Å (5 O), In at 2.21 Å (5 O), In at 2.28 Å (6 O), In at 2.32 Å (5 O)", "film's_change": {"furthest_move": "O by 1.39 Å", "move_over_0.5_Å": "13 O, 11 Zn and 4 In", "bonds_broken": "4 In–O and 13 Zn–O", "bonds_made": "6 In–O and 8 Zn–O"}, "atoms_within_3.5_Å_xyz": "O -0.19 -0.18 1.56; O -0.80 -1.28 -1.02; In -1.92 0.05 0.43; In 0.62 -0.33 -2.23; In -0.12 -2.24 0.72; O 2.18 0.38 -1.04; In 1.77 0.02 2.18; O 1.96 -1.89 0.96; O -2.43 1.27 -1.19; Zn -0.93 2.33 -1.74; O 0.46 3.17 -0.65; O -2.47 -1.87 1.22; In 2.45 2.43 -0.52", "formation_energy_eV": {"r²SCAN": 1.12, "HSE06": 1.16, "DD-PBE0": 1.76, "HISS": 2.18, "HSE06, relaxed": 1.24}, "notes": ["The site and the change that are given are counted from the first film, by which this form spans the cell. It lies nearer to a film that has itself relaxed, in which it's the vacancy of an O on In2Zn2, 4.4 Å from that site, and moves 2 atoms by over 0.5 Å. It was kept after the search had ended, so no hop from it or neutral form about it was tried, and the barrier and D take the search's way across, which wasn't sought in its own film.", "In r²SCAN at the search's settings it lies 0.15 eV (16% of the long-range barrier) under the lowest site that the search kept. Relaxed again in a cell four times as large, where its form may change, it rises by 0.01 eV (1%) against plain vacancies, which isn't included.", "Its own film has gained 0.21 eV in the search's r²SCAN, and at the higher cutoffs 0.19 eV in r²SCAN, 0.28 eV in HSE06, 0.28 eV in DD-PBE0 and 0.54 eV in HISS. Each method had its own gain added back, with HSE06's for relaxed HSE06. For D that gain is a free energy, with both films' vibrations, and is never under zero. The search's own sites lack those corrections, so their shares of the time don't quite compare, and for D at the edge the neutral form has the vibrations of the lowest of them."]}, {"site": "O 88 (In4)", "its_metals_in_the_perfect_film_(and_how_many_O_each_has)": "In at 2.11 Å (5 O), In at 2.21 Å (5 O), In at 2.28 Å (6 O), In at 2.32 Å (5 O)", "film's_change": {"furthest_move": "O by 1.34 Å", "move_over_0.5_Å": "7 O, 4 Zn and 1 In", "bonds_broken": "3 In–O and 5 Zn–O", "bonds_made": "3 In–O and 4 Zn–O"}, "atoms_within_3.5_Å_xyz": "O -0.33 -0.16 1.54; O -0.90 -1.24 -1.16; In -2.01 0.11 0.43; In -0.20 -2.21 0.56; O 2.05 0.42 -1.06; In 0.58 -0.39 -2.37; In 1.59 0.09 2.19; O 1.84 -1.78 0.90; O -2.54 1.37 -1.11; Zn -1.02 2.34 -1.78; O -2.49 -1.82 1.15; O 0.30 3.28 -0.68; In 2.31 2.48 -0.53; O 2.28 1.97 1.64; O -0.04 1.35 -3.22", "formation_energy_eV": {"r²SCAN": 1.28, "HSE06": 1.25, "DD-PBE0": 1.85, "HISS": 2.08, "HSE06, relaxed": 1.34}}, {"site": "O 88 (In4)", "its_metals_in_the_perfect_film_(and_how_many_O_each_has)": "In at 2.11 Å (5 O), In at 2.21 Å (5 O), In at 2.28 Å (6 O), In at 2.32 Å (5 O)", "film's_change": {"furthest_move": "O by 1.46 Å", "move_over_0.5_Å": "7 O, 5 Zn and 2 In", "bonds_broken": "3 In–O and 7 Zn–O", "bonds_made": "4 In–O and 4 Zn–O"}, "notes": ["Here or in a minimum beside it the film itself has relaxed for good, for which 0.07 eV, from the search, was added to every method's energy."]}, {"site": "O 88 (In4)", "its_metals_in_the_perfect_film_(and_how_many_O_each_has)": "In at 2.11 Å (5 O), In at 2.21 Å (5 O), In at 2.28 Å (6 O), In at 2.32 Å (5 O)", "film's_change": {"furthest_move": "O by 1.32 Å", "move_over_0.5_Å": "11 O and 3 Zn", "bonds_broken": "2 In–O and 8 Zn–O", "bonds_made": "5 In–O and 4 Zn–O"}, "atoms_within_3.5_Å_xyz": "O -0.38 -0.28 1.58; O -0.88 -1.21 -1.19; In -1.99 0.13 0.40; In -0.22 -2.25 0.49; In 0.63 -0.40 -2.38; O 2.19 0.34 -1.18; O 0.23 2.52 -0.28; In 1.56 0.07 2.08; O 1.82 -1.80 0.83; Zn -0.99 2.21 -1.75; O -2.62 1.37 -1.12; O -2.51 -1.85 1.07; In 2.31 2.38 -0.50; O 2.34 1.93 1.68", "formation_energy_eV": {"r²SCAN": 1.3, "HSE06": 1.34, "DD-PBE0": 1.93, "HISS": 2.21, "HSE06, relaxed": 1.42}}], "lowest_at_charge_0,_from_224_starts": [{"site": "O 82 (In2Zn)", "trapped_electrons": {"of_the_highest_filled_level": "In with 4 O has 22% (and gains 0.71 e), Zn with 4 O has 11% (and gains 0.24 e)", "closest_of_those_metals": "In–Zn at 2.90 Å, against 3.47 in the perfect film"}, "film's_change": {"furthest_move": "In by 0.38 Å"}, "atoms_within_3.5_Å_xyz": "In -0.81 -0.61 1.26; Zn 0.21 1.68 -0.21; In 1.75 -0.90 -0.89; O -0.11 -1.12 -2.12; O 1.93 1.17 -1.35; Zn -0.64 0.72 -2.76; O -2.51 -1.60 0.12; O 0.42 0.01 2.96; O 2.91 -0.09 0.79; O 1.59 2.41 0.99; Zn 1.93 0.98 2.27; O -1.26 2.74 0.85; Zn -1.68 -2.13 -1.58; O -0.60 2.48 -1.89; O 1.41 -2.97 -0.63; O -2.33 0.42 2.44; O -0.84 -2.63 2.06", "formation_energy_eV": {"r²SCAN": 2.77, "HSE06": 2.59, "DD-PBE0": 2.61, "HISS": 3.09, "HSE06, relaxed": 2.58}, "notes": ["Here, in r²SCAN, the highest filled level lies over the conduction edge or within 0.3 eV of it, so in a larger cell the band may take its electrons."]}, {"site": "O 152 (In3Zn2)", "trapped_electrons": {"of_the_highest_filled_level": "In with 3 O has 23% (and gains 0.70 e), In with 4 O has 12% (and gains 0.30 e)", "closest_of_those_metals": "In–In at 2.74 Å, against 3.23 in the perfect film"}, "film's_change": {"furthest_move": "O by 1.43 Å", "move_over_0.5_Å": "10 O, 3 Zn and 4 In", "bonds_broken": "7 In–O and 4 Zn–O", "bonds_made": "3 In–O and 7 Zn–O"}, "atoms_within_3.5_Å_xyz": "O -0.19 1.52 -0.25; In 0.99 0.93 -1.81; O 1.83 -0.06 1.50; In 0.09 0.83 2.23; O -1.00 -0.86 2.01; Zn -2.09 1.41 0.10; In -1.78 -2.00 0.50; Zn 1.73 -1.86 1.20; O -2.94 -0.30 -0.33; O -0.79 -0.16 -2.96; O 0.13 -2.98 0.76; O 2.80 1.66 -0.79; Zn 0.23 3.33 0.28; O -1.99 1.76 2.07", "formation_energy_eV": {"r²SCAN": 2.8, "HSE06": 2.26, "DD-PBE0": 2.28, "HISS": 2.23, "HSE06, relaxed": 2.23}, "notes": ["Here, in r²SCAN, the highest filled level lies over the conduction edge or within 0.3 eV of it, so in a larger cell the band may take its electrons."]}, {"site": "O 129 (In2Zn)", "trapped_electrons": {"of_the_highest_filled_level": "In with 4 O has 23% (and gains 0.68 e), In with 4 O has 11% (and gains 0.33 e)", "closest_of_those_metals": "In–In at 2.96 Å, against 3.23 in the perfect film"}, "film's_change": {"furthest_move": "Zn by 0.29 Å"}, "atoms_within_3.5_Å_xyz": "In 1.81 -0.14 -0.49; In -0.85 0.10 -1.75; Zn -1.82 -0.34 1.78; O -0.51 -1.76 1.92; O -1.19 1.47 1.95; Zn -0.82 -2.72 0.27; O -2.46 1.14 -0.89; Zn -1.50 2.44 0.32; O -1.35 -2.01 -1.57; O 0.87 -0.41 -2.83; O 2.67 -1.50 0.97; Zn 1.35 -1.63 2.44; O 0.28 3.28 0.01; O 2.37 1.64 1.69; In 0.69 1.90 2.82", "formation_energy_eV": {"r²SCAN": 2.83, "HSE06": 2.55, "DD-PBE0": 2.57, "HISS": 2.9, "HSE06, relaxed": 2.56}}, {"site": "O 159 (In2Zn)", "trapped_electrons": {"of_the_highest_filled_level": "In with 3 O has 24% (and gains 0.85 e), Zn with 4 O has 9% (and gains 0.19 e)", "closest_of_those_metals": "In–Zn at 2.78 Å, against 3.20 in the perfect film"}, "film's_change": {"furthest_move": "In by 0.36 Å"}, "atoms_within_3.5_Å_xyz": "In 1.28 -1.00 0.26; Zn 0.12 0.40 -1.84; In -1.27 0.90 1.61; O 0.57 1.71 2.11; O 1.41 1.97 -1.56; O -2.19 -0.95 1.67; O -0.95 -1.37 -2.55; Zn 1.23 2.82 0.23; O -1.98 2.33 0.39; O 0.57 -3.03 -0.49; O 1.03 -1.94 2.23; O 1.61 -0.66 -2.82; O -1.48 1.39 -2.65; In -0.85 -3.04 1.49", "formation_energy_eV": {"r²SCAN": 2.93, "HSE06": 2.66, "DD-PBE0": 2.67, "HISS": 3.03, "HSE06, relaxed": 2.62}, "notes": ["Converging it again in HSE06 moved an atom by 1.2 Å, to another structure, whose energy is the one given."]}], "level_(+2/0)_from_the_conduction_edge_eV": {"r²SCAN": 0.82, "HSE06": 0.55, "DD-PBE0": 0.26, "HISS": 0.17, "HSE06, relaxed": 0.49}, "methods_agree_on_its_sign": true, "notes": ["The defect was undone at 51 minima of charge +2, and gains of up to 0.21 eV were added back at 21 of all 495.", "In the search's r²SCAN a refused minimum lay 0.06 eV (6% of the long-range barrier) under the lowest site, in a film that had relaxed for good, with the gain that was then known added back. It wasn't kept, as its own or a neighbouring minimum's test found a still lower film, though it may not have taken all that gain.", "At 540 eV, 1 of the search's low minima became the same structure as another, which is counted once."], "run_times": ["rough r²SCAN relaxations of a search, in our DFT code, 115 runs (161 atoms): 210 to 3,209 s each on 4 vCPUs (AMD EPYC, Intel Xeon).", "relaxations with a learned potential, and not DFT, 2 runs (161 atoms): 33 to 60 s each on one shared H100.", "anneals by molecular dynamics, and relaxations with a learned potential, and not DFT, 2 runs (161 atoms): 170 to 212 s each on one shared H100.", "r²SCAN single points at the search's sites, with the search for lower states, in our DFT code (161 atoms): 4,477 s on 8 vCPUs (Intel Xeon).", "r²SCAN single points at the search's sites, with the search for lower states, in our DFT code, 6 runs (161 atoms): 13 to 102 s each on one H100.", "r²SCAN relaxation and single point, in our DFT code, 15 runs (161 to 162 atoms): 154 to 418 s each on 8 vCPUs (AMD EPYC, Intel Xeon).", "single points in HSE06, DD-PBE0, HISS, with the search for lower states, in our DFT code, 23 runs (161 to 162 atoms): 37 to 57 s each on one H100.", "HSE06 relaxation and single point, in our DFT code, 12 runs (161 atoms): 22 to 36 s each on one H100.", "single points in HSE06, DD-PBE0, HISS, with the search for lower states, in our DFT code (162 atoms): 51 s on one H200.", "HSE06 relaxation and single point, in our DFT code (162 atoms): 19 s on one H200.", "rough r²SCAN relaxations of a search, in our DFT code (162 atoms): 57 s on 8 vCPUs (AMD EPYC).", "single points in r²SCAN, HSE06, DD-PBE0, HISS, with the search for lower states, in our DFT code (162 atoms): 109 s on one H200.", "single points in HSE06, with the search for lower states, in our DFT code (162 atoms): 41 s on one H200.", "single points in HSE06, DD-PBE0, HISS, with the search for lower states, in our DFT code, 3 runs (161 atoms): 587 to 748 s each on 16 vCPUs (AMD EPYC).", "HSE06 relaxation and single point, in our DFT code (161 atoms): 328 s on 16 vCPUs (AMD EPYC).", "the whole cell's rough r²SCAN force constants, by finite differences, in our DFT code, 7 runs (161 atoms): 6,947 to 14,832 s each on 4 vCPUs (AMD EPYC, Intel Xeon).", "the whole cell's rough r²SCAN force constants, by finite differences, in our DFT code, 16 runs (161 to 162 atoms): 114 to 157 s each on one H100.", "r²SCAN saddle search and single point, in our DFT code, 12 runs (161 atoms): 172 to 415 s each on 8 vCPUs (AMD EPYC, Intel Xeon).", "HSE06 saddle search and single point, in our DFT code, 12 runs (161 atoms): 26 to 44 s each on one H100.", "the molecule O₂ in each method, in our DFT code (2 atoms): 44 s on one H200."]}